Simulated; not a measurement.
{"formula": "NiVAsO6", "space_group": "P-31c", "property": "relaxed structure and formation energy", "method": {"name": "r²SCAN+U (U = 2.4 eV on Ni and 1 eV on V)", "program": "dft", "known_error": "On oxides and halides with a U in our tests, it missed measured formation enthalpies by 0.03 eV per atom and volumes by 1% on average. Its competing phases and elements may have used any of our builds. Put on one zero, their energies agreed within 0.13 meV per atom in nine of ten, but about one magnetic run in fifty ended in another state."}, "notes": ["A learned potential took the relaxation's first steps, and DFT finished it. No distortion of lower symmetry was looked for, except any that an order of spins or orbitals brings, so the crystal may be unstable against one.", "The hull is built from a list of measured and predicted phases of these elements, in the same method. Most of those were relaxed by a learned potential and then loosely by DFT, which in a few left the potential's cell as it was.", "The energies of the metals with a U, and of O₂, F₂ and Cl₂, each have a shift that is fitted to measured formation enthalpies.", "The formation energy is relative to Ni's fitted energy, V's fitted energy, black As (not its usual form) and O₂'s fitted energy.", "Our list of phases has no other structure of this formula, so none was compared.", "In our tests on oxides of divalent Mn or Ni, the gap in r²SCAN with a U was mostly too narrow, by up to 1.8 eV.", "r²SCAN+U can choose the wrong magnetic order, or give one to a crystal that really has none."], "values": {"formation_energy_eV_per_atom": -1.685, "energy_above_hull_meV_per_atom": 76, "band_gap_eV": 1.58, "gap_is_direct": false, "least_direct_gap_eV": 1.79, "density_g_per_cm3": 5.25, "volume_Å3_per_atom": 9.86, "magnetic_order": "antiferromagnetic", "kind_of_order_is_decided_in_this_method": true, "net_moment_μB_per_formula_unit": 0.0, "dimensions_of_bonding": 3, "is_polar": false, "nearest_neighbours_Å": {"As–O": 1.83, "V–O": 1.87, "Ni–O": 2.11}, "neighbours": {"Ni": "6 O at 2.11 Å [NiO₆ octahedron]", "V": "6 O at 1.87 Å [VO₆ octahedron, angles 81 to 94°]", "As": "6 O at 1.83 Å [AsO₆ octahedron, angles 83 to 93°]", "O": "1 As at 1.83 Å, 1 V at 1.87 Å (As–O–V 98°) and 1 Ni at 2.11 Å"}, "shortest_distances_of_other_pairs_Å": {"Ni–V": 3.55}, "lowest_mixture_of_other_formulas": [{"formula": "NiAs2O6", "space_group": "P-31m", "share_of_atoms": 0.5, "formation_energy_eV_per_atom": -1.414, "structure_is_from": "the Materials Project"}, {"formula": "NiV2O6", "space_group": "P-1", "share_of_atoms": 0.5, "formation_energy_eV_per_atom": -2.107, "structure_is_from": "the Materials Project"}], "energy_above_that_mixture_meV_per_atom": 76}, "structure": {"cell": {"a": 4.83, "c": 8.784}, "sites": [["Ni", "2b", 0, 0, 0], ["V", "2c", "1/3", "2/3", 0.25], ["As", "2d", "2/3", "1/3", 0.25], ["O", "12i", 0.007, 0.3633, 0.6356]], "relaxed_in": "r²SCAN+U (U = 2.4 eV on Ni and 1 eV on V)", "before_relaxation": {"source": "a calculated one from the Alexandria database", "space_group": "P-31c", "cell": {"a": 4.905, "c": 8.933}, "sites": [["Ni", "2b", 0, 0, 0], ["V", "2c", "1/3", "2/3", 0.25], ["As", "2d", "2/3", "1/3", 0.25], ["O", "12i", 0.0065, 0.3629, 0.6355]]}}, "notes_on_the_results": {"notes": ["Through its 6 O, Ni shares corners with 6 V and 6 As. Through its 6 O, V shares edges with 3 As, and corners with 6 Ni. Through its 6 O, As shares edges with 3 V, and corners with 6 Ni.", "Occupations of the d shells' natural orbitals, out of 1 for each spin, with U = 2.4 eV on Ni and 1 eV on V: Ni, majority 1.00 × 3, 0.99 × 2 and minority 0.99 × 3, 0.12 × 2; V, 0.38 × 2, 0.26 × 2, 0.25 in both spins.", "The band gap is indirect, from M to Γ. The least direct gap lies at Γ."]}, "run_times": {"relaxation_and_ground_state": ["The learned potential PET-OMat, first guess at the structure, which DFT may not use (18 atoms): 15 s on 4 vCPUs (AMD EPYC).", "r²SCAN+U single point, 7 runs (18 atoms): from 7 s (75 k-points, light settings) to 14 s (108 k-points, spin-polarised, light settings) on 4 vCPUs (AMD EPYC), summing to 81 s.", "r²SCAN+U single point, 7 runs (spin-polarised): from 10 s (18 atoms, 320 k-points) to 30 s (72 atoms, 24 k-points, light settings) on 16 vCPUs (AMD EPYC), summing to 1.8 min.", "r²SCAN+U relaxation (18 atoms, 75 k-points, spin-polarised, 6 steps): 8 s on 16 vCPUs (AMD EPYC).", "r²SCAN+U single point with band energies, 2 runs (18 atoms, 320 k-points, spin-polarised): 22 s (bands at 77 k-points) and 24 s (bands at 100 k-points) on 16 vCPUs (AMD EPYC).", "Together these used 50 vCPU-minutes."]}}